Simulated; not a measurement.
{"fragment": "N2H4", "formula": "H4N2", "covered_by": "chd*, 3 in the cell, or 1.9 a nm²", "abbreviations": {"chd": "1,3-cyclohexadiene, C6H8"}, "face": "Ru(0001)", "about": "Part of a network of reactions for the thermal atomic layer deposition of Ru on itself. The slab was cut from the crystal at rev-vdW-DF2's lattice (a = 2.711, c = 4.276 Å), and is 6.4 Å thick, with its lowest 50% of atoms held. In rev-vdW-DF2's tests of this slab with Cl, CO and an adatom, a finer k-mesh than the energies' moved an energy of adsorption by up to 0.01 eV (0.5%), a wider cell (where the site was the same) by 0.01 eV (0.6%), and more held layers by 0.07 eV (3.3%), where the percentages are of those energies' mean size.", "method": "Plane-wave PAW DFT in our DFT code. rev-vdW-DF2 made the structures and vibrations, from starts that learned potentials proposed, and r²SCAN+rVV10, optB88-vdW and RPBE are single points on those structures. optB88-vdW is close kin to rev-vdW-DF2, so their agreement shows little. RPBE has no dispersion, so it binds large fragments too weakly, to the slab and to each other. A star marks what is adsorbed. Energies are electronic, with no zero-point energy unless they say so. PET-MAD ran with D3 dispersion. The slab is Ru100, with its lowest 50 atoms held, in a cell of 1.59 nm² by 22.5 Å, with a dipole correction. Its k-mesh is 2×2 shifted for structures and 3×3 shifted for energies, which are extrapolated from a Gaussian smearing of 0.2 eV. Each energy had a search for lower electronic states. rev-vdW-DF2's also tested for a magnet, and the other methods have spin only where it found one. In a bond or a structure the slab's atoms are marked (s) and the layer's (l), and z is from the slab's highest atom under the layer alone. Atoms count as bonded within 1.22 times the sum of their covalent radii plus 0.1 Å, and hollows of different stacking aren't told apart. Wavenumbers are with the slab held still, so by the reduced mass the stretch of a bond to one of its atoms is too low, by up to about half where that atom is much the lighter. The layer is held still too, so the stretch of a heavy atom's bond to one of its light atoms can be several times too low. The layer's copies are spectators, and whatever the equation names is added to them. Every structure has that same count, which stay whole on the slab but are arranged anew, and its energy is taken against the layer alone, as its own search arranged it, which needn't be the lowest way. What is added can squeeze the spectators into the rest of a small cell, which can cost more than on a wide face at this coverage. Only a metal atom that is added, bare or in a complex, may bond to spectators, and not if one of its ligands is their like. Any other bond to one counts as another species, and so as another step. Whether such a layer would form, or last at a process's temperature, isn't tested here.", "the_layer_alone_in_rev-vdW-DF2": {"copies_by_their_bonds": {"C to 1 Ru (×3); C to 2 Ru; H to 1 Ru": 3}}, "known_errors": ["Against 9 binding energies of H, O and small molecules on Ru, Rh and Ir, derived from measurements, the mean absolute error was 0.33 eV (29% of the mean size) in rev-vdW-DF2, 0.49 (43%) in r²SCAN+rVV10, 0.33 (29%) in optB88-vdW and 0.29 (25%) in RPBE. In rev-vdW-DF2, all of them were too strong. RPBE's error is mostly that of NH₃ and two alkanes, which it binds too weakly or not at all. In rev-vdW-DF2, 7 differences between them of over 0.2 eV (0.61 on average) were 25% off, and 100% had the right sign. So rev-vdW-DF2 missed our pass mark (0.2 eV and 25%, with differences under 50% off and 85% right in sign). Trends between faces are barely tested. No measured case had a halogen, a precursor or a large ligand, or was on Mo or a compound.", "That check is of clean faces. Among spectators only two values were checked, water's binding among O on Ru and CO's barrier to burning among O on Rh (with 0.44 of a layer, against the measured 0.5), and the mean absolute error was 0.18 eV (20% of the mean size) in rev-vdW-DF2, 0.33 (37%) in r²SCAN+rVV10, 0.18 (21%) in optB88-vdW and 0.27 (30%) in RPBE. These are too few for a pass.", "A lower arrangement may exist. A fragment that is no step's reactant has seldom had such a start.", "Of 161 random states and tops on covered faces, a search twice as long from another seed found one lower by over 0.1 eV for 29 (18%), by 1.12 eV at most, and only a higher one for 25. It found one for 1 of the 2 that had none.", "In 14 random cases with no spin in the narrower cells, VASP's r²SCAN+rVV10 gave the saddles' heights over their two ends within 0.008 eV of this program's on average (1.0% of their mean size), and 0.04 eV at worst."], "search": "The learned potential PET-MAD relaxed 73 starts, and then 32 changes to the lowest. Another learned potential relaxed the lowest again. DFT relaxed 4 of the proposed structures.", "reaction": "N2H4(g) → N2H4*", "its_energy_eV": {"covered": {"rev-vdW-DF2": -1.25, "r²SCAN+rVV10": -1.24, "optB88-vdW": -1.29, "RPBE": -0.21, "range": "1.08 eV, 108% of their mean size (0.05 eV without RPBE)", "signs": "agree"}, "clean": {"rev-vdW-DF2": -1.74, "r²SCAN+rVV10": -1.91, "optB88-vdW": -1.68, "RPBE": -0.78}}, "rise_from_the_clean_face_eV": {"rev-vdW-DF2": 0.49, "r²SCAN+rVV10": 0.68, "optB88-vdW": 0.39, "RPBE": 0.58, "range": "0.29 eV, 54% of their mean size (0.29 eV without RPBE)", "signs": "agree"}, "in_rev-vdW-DF2": {"bonded": "N to 1 Ru (×2)", "bonded_on_the_clean_face": "N to 1 Ru (×2)", "bonds_to_the_slab_Å": {"N1–Ru(s)": [2.21], "N4–Ru(s)": [2.2]}, "own_bonds_Å": {"N1–H2": 1.03, "N1–H3": 1.03, "N1–N4": 1.47, "N4–H5": 1.03, "N4–H6": 1.03}, "bader_charge_e": 0.13, "bader_charges_e": {"N1": -0.68, "H2": 0.37, "H3": 0.38, "N4": -0.69, "H5": 0.37, "H6": 0.38}, "work_function_eV": {"the_layer_alone": 3.68, "with_it": 3.47}, "wavenumbers_cm-1": "126 139 171 303 394 474 485 842 1017 1039 1125 1318 1518 1529 3229 3241 3322 3340", "to_the_nearest_spectators_Å": ["H2–H(l) 2.11", "H5–H(l) 2.52", "H3–H(l) 3.23"], "structure_Å": "N1 0.00 0.00 2.02; H2 0.28 0.68 2.74; H3 -0.95 -0.35 2.23; N4 0.90 -1.16 2.02; H5 0.57 -1.88 2.68; H6 1.84 -0.84 2.29; Ru(s) -0.20 0.62 -0.09; Ru(s) 1.11 -1.71 -0.11; H(l) 1.03 2.64 2.54; H(l) 2.22 -3.78 2.54; H(l) -3.90 -1.62 2.51"}, "notes": ["Some of the clean face's values are from a cell of another width."], "run_times": ["a search for a fragment's layers with the learned potential PET-MAD (226 atoms): 4,389 s on 16 vCPUs (AMD EPYC).", "anneals by molecular dynamics, and relaxations with a learned potential, and not DFT (142 atoms): 111 s on one shared H100.", "relaxations with a learned potential, and not DFT, 2 runs (142 to 148 atoms): 1 to 2 s each on one shared H100.", "rev-vdW-DF2 relaxation of a slab in our DFT code, 8 runs (142 to 148 atoms): 220 to 1,803 s each on 16 vCPUs (AMD EPYC, Intel Xeon).", "rev-vdW-DF2 single point on a slab in our DFT code, with a search for lower electronic states, 5 runs (142 to 148 atoms): 122 to 3,028 s each on 16 vCPUs (AMD EPYC, Intel Xeon).", "a search for a fragment's poses with the learned potential PET-MAD (106 atoms): 143 s on 16 vCPUs (AMD EPYC).", "a search for a fragment's poses among spectators with the learned potential PET-MAD (148 atoms): 527 s on 16 vCPUs (AMD EPYC).", "r²SCAN+rVV10 single point on a slab in our DFT code, with a search for lower electronic states, 2 runs (142 to 148 atoms): 384 to 488 s each on 16 vCPUs (AMD EPYC, Intel Xeon).", "optB88-vdW single point on a slab in our DFT code, with a search for lower electronic states, 2 runs (142 to 148 atoms): 143 to 238 s each on 16 vCPUs (Intel Xeon).", "RPBE single point on a slab in our DFT code, with a search for lower electronic states, 2 runs (142 to 148 atoms): 97 to 170 s each on 16 vCPUs (AMD EPYC, Intel Xeon).", "rev-vdW-DF2 force constants of an adsorbate by finite differences in our DFT code (148 atoms): 1,375 s on 16 vCPUs (Intel Xeon)."]}